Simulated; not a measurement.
{"formula": "Cu2FeSiS4", "space_group": "I-42m", "property": "band gap and magnetic moments under pressure", "method": {"name": "r²SCAN, from cells of slightly less and more volume with the shape and atoms relaxed, at 0 K", "program": "dft", "known_error": "In our tests of r²SCAN on nine mostly stiff crystals without moments, the gap's dE/d ln V was on average 1.0 eV from the measured one and its dE/dP 7 meV per GPa, though a soft crystal's error per GPa can be many times that, and those tests say nothing of a magnet's slopes."}, "notes": ["The remaining notes are on the crystal's structure and ground state.", "r²SCAN can choose the wrong magnetic order, or give one to a crystal that really has none."], "caution": "Some of these results are doubtful; see the notes after them.", "values": {"gap_slope_with_pressure_meV_per_GPa": -9.2, "gap_slope_with_log_volume_eV": 0.8, "least_direct_gap_slope_with_log_volume_eV": 0.95, "log_moment_slope_with_log_volume": 0.13, "hydrostatic_bulk_modulus_GPa": 86.8}, "structure": {"cell": {"a": 5.263, "c": 10.304}, "sites": [["Cu", "4d", 0, 0.5, 0.25], ["Fe", "2a", 0, 0, 0], ["Si", "2b", 0, 0, 0.5], ["S", "8i", 0.2349, 0.2349, 0.378]], "relaxed_in": "r²SCAN", "starting_structure": "a calculated one from the Alexandria database"}, "ground_state": {"method": "r²SCAN", "program": "dft", "energy_above_hull_meV_per_atom": 0, "band_gap_eV": 0.86, "magnetic_order": "antiferromagnetic"}, "notes_on_the_results": {"notes": ["With 2% less and more volume (steps of 0.02 in ln V), and the shape and atoms relaxed, in the same magnetic order, the pressure changes by +1.82 and −1.66 GPa, which is a bulk modulus of 86.8 GPa. Each 1% of volume changes a by 0.31% and c by 0.38%.", "The r²SCAN gap changes by −17 meV when squeezed and by +15 meV when stretched, so dE/d ln V is 0.80 eV and dE/dP is −9.2 meV per GPa.", "The least direct gap changes by −20 meV when squeezed and by +18 meV when stretched, so its dE/d ln V is 0.95 eV and its dE/dP is −11.0 meV per GPa.", "The integral of the spin density's size, which is 0.49 μB per atom, changes by −0.27% when squeezed and by +0.25% when stretched, so d ln m/d ln V is 0.13.", "A slope of under 1 eV in the volume is within the method's error, so even its sign is unsure.", "The remaining notes are on the crystal's structure and ground state.", "Without a U, the gap in r²SCAN of a compound with moments on an open d shell can be several times too narrow."]}, "run_times": {"this_property": ["r²SCAN relaxation in a fixed cell, 7 runs (16 atoms, 144 k-points, spin-polarised): from 19 s (1 step) to 39 s (4 steps) on 16 vCPUs (AMD EPYC), summing to 3.5 min.", "r²SCAN single point with band energies, 3 runs (16 atoms, 144 k-points, spin-polarised): from 38 s (bands at 53 k-points) to 46 s (bands at 42 k-points) on 16 vCPUs (Intel Xeon), summing to 2.0 min.", "Together these used 89 vCPU-minutes."]}}